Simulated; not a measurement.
{"formula": "Mo3Cr3Si2", "space_group": "R32", "property": "relaxed structure and formation energy", "method": {"name": "r²SCAN", "program": "dft", "known_error": "On magnetic metals in our tests, it missed measured formation enthalpies by 0.08 eV per atom and volumes by 2% on average. Its competing phases and elements may have used any of our builds. Put on one zero, their energies agreed within 0.13 meV per atom in nine of ten, but about one magnetic run in fifty ended in another state."}, "notes": ["A learned potential took the relaxation's first steps, and DFT finished it. No distortion of lower symmetry was looked for, except any that an order of spins or orbitals brings, so the crystal may be unstable against one.", "The hull is built from a list of measured and predicted phases of these elements, in the same method. Most of those were relaxed by a learned potential and then loosely by DFT, which in a few left the potential's cell as it was.", "In our tests the cohesive energies of 22 transition metals missed by 0.4 eV per atom on average, and a compound carries its elements' errors in proportion.", "The states at the Fermi level are averaged over about 0.1 eV.", "The formation energy is relative to bcc Mo, antiferromagnetic bcc Cr and diamond Si.", "Our list of phases has no other structure of this formula, so none was compared.", "The relaxed crystal is itself among the listed phases, one from the Materials Project.", "r²SCAN puts the magnetic metals Cr, Fe and Co too low in energy beside many of their compounds, so one that has been made can seem unstable, most of all where that element is among its competing phases. In our tests, the formation energies of CoSb, Co₂P, Zr₂Co, HfCo₂, FeGe, FeSi and Cr₃Si lay about 0.1 to 0.2 eV per atom above measured ones, but those of Pt's alloys with Cr or Fe (CrPt₃, FePt, FePt₃ and Fe₃Pt) lay about as far below.", "r²SCAN can give a metal moments that are too large, or that the real one lacks, and can choose the wrong order."], "structure": {"cell": {"a": 6.666, "c": 8.147}, "sites": [["Mo", "9d", 0.2495, 0, 0], ["Cr", "9e", 0.7489, 0, 0.5], ["Si", "6c", 0, 0, 0.2583]], "relaxed_in": "r²SCAN", "before_relaxation": {"source": "a calculated one from the Materials Project", "space_group": "R32", "cell": {"a": 6.713, "c": 8.202}, "sites": [["Mo", "9d", 0.2501, 0, 0], ["Cr", "9e", 0.7486, 0, 0.5], ["Si", "6c", 0, 0, 0.2582]]}}, "values": {"formation_energy_eV_per_atom": -0.196, "energy_above_hull_meV_per_atom": 74, "cohesive_energy_eV_per_atom": 4.78, "band_gap_eV": 0.0, "states_at_fermi_level_per_eV_per_atom": 0.53, "unenhanced_sommerfeld_coefficient_mJ_per_K2_per_mol_of_atoms": 1.26, "density_g_per_cm3": 7.94, "volume_Å3_per_atom": 13.06, "magnetic_order": "ferrimagnetic", "kind_of_order_is_decided_in_this_method": true, "net_moment_μB_per_formula_unit": 0.33, "dimensions_of_bonding": 3, "is_polar": false, "nearest_neighbours_Å": {"Mo–Cr": 2.36, "Cr–Si": 2.58}, "neighbours": {"Mo": "6 Cr (2 at 2.36, 2 at 2.88 and 2 at 2.89 Å), 4 Si (2 at 2.62 and 2 at 2.68 Å) and 4 Mo at 2.88 Å", "Cr": "6 Mo (2 at 2.36, 2 at 2.88 and 2 at 2.89 Å), 4 Si (2 at 2.58 and 2 at 2.65 Å) and 4 Cr (2 at 2.88 and 2 at 2.90 Å)", "Si": "6 Cr (3 at 2.58 and 3 at 2.65 Å) and 6 Mo (3 at 2.62 and 3 at 2.68 Å) [icosahedron]"}, "shortest_distances_of_other_pairs_Å": {"Si–Si": 3.94}, "lowest_mixture_of_other_formulas": [{"formula": "Mo4CrSi3", "space_group": "I4/mcm", "share_of_atoms": 0.6, "formation_energy_eV_per_atom": -0.395, "structure_is_by_analogy": true}, {"formula": "Cr", "share_of_atoms": 0.3}, {"formula": "Mo3Si", "space_group": "Pm-3n", "share_of_atoms": 0.1, "formation_energy_eV_per_atom": -0.329, "structure_is_from": "the Materials Project"}], "energy_above_that_mixture_meV_per_atom": 74}, "run_times": {"relaxation_and_ground_state": ["The learned potential PET-OMat, first guess at the structure, which DFT may not use (8 atoms): 9 s on 4 vCPUs (AMD EPYC).", "r²SCAN single point, 14 runs: from 10 s (8 atoms, 108 k-points, spin-polarised) to 2.0 min (16 atoms, 216 k-points, spin-polarised, light settings) on 4 vCPUs, summing to 9.6 min.", "r²SCAN single point, 2 runs (16 atoms, spin-polarised, light settings): 18 s (128 k-points) and 21 s (6×6×6 k-mesh) on 16 vCPUs (AMD EPYC).", "r²SCAN single point (16 atoms, 216 k-points, spin-polarised, light settings): 5 s on one H100 GPU.", "r²SCAN relaxation, 9 runs (spin-polarised): from 30 s (8 atoms, 500 k-points, 5 steps) to 3.4 min (16 atoms, 160 k-points, 8 steps) on 4 vCPUs, summing to 13 min.", "r²SCAN relaxation (8 atoms, 500 k-points, spin-polarised, 5 steps): 13 s on 16 vCPUs (AMD EPYC).", "r²SCAN single point, 3 runs (spin-polarised, light settings): from 45 s (8 atoms, 256 k-points) to 20 min (16 atoms, 250 k-points) on 4 vCPUs (Intel Xeon), summing to 35 min.", "r²SCAN single point (16 atoms, 216 k-points, spin-polarised, light settings): 39 s on 16 vCPUs (Intel Xeon).", "r²SCAN single point with band energies (8 atoms, 864 k-points, bands at 549 k-points, spin-polarised): 3.7 min on 4 vCPUs (Intel Xeon Platinum 8488C).", "Together these used 4.5 vCPU-hours and 5 s of an H100."]}}